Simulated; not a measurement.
{"formula": "BaAu2Sn2", "space_group": "P4/nmm", "property": "electric field gradients and quadrupole couplings", "method": {"name": "r²SCAN", "program": "dft", "known_error": "In our tests on 74 crystals, 83 quadrupole couplings of various elements lay typically 10% from the measured ones, and within 25% four times in five, though small ones can be far off."}, "notes": ["The gradients are for atoms at rest. Vzz is the tensor's principal value of largest size. A coupling is the size of eQVzz/h, for the isotope's tabulated quadrupole moment Q (Stone, IAEA, INDC(NDS)-0833, 2021). A site's number counts its element's sites in the structure's order. The gradients are calculated with harder PAW data than usual, which can change the gradients at elements other than Au by about a tenth.", "Spin–orbit coupling is left out, which can move the gradients at and beside Au and Sn. In our tests it moved some heavy elements' by next to nothing, and Bi's in Bi₂Se₃ by over half."], "caution": "Some of these results are doubtful; see the notes after them.", "values": {"sites": {"Ba": {"Vzz_1e21_V_per_m2": 2.66, "asymmetry": 0.0, "isotope": "137Ba", "quadrupole_coupling_size_MHz": 15.2, "highest_NQR_line_MHz": 7.58}, "Sn1": {"Vzz_1e21_V_per_m2": -13.4, "asymmetry": 0.0}, "Sn2": {"Vzz_1e21_V_per_m2": 2.49, "asymmetry": 0.0}}}, "structure": {"origin_choice": 2, "cell": {"a": 4.844, "c": 11.214}, "sites": [["Ba", "2c", 0.25, 0.25, 0.2421], ["Au", "2a", 0.75, 0.25, 0], ["Au", "2c", 0.25, 0.25, 0.6303], ["Sn", "2b", 0.75, 0.25, 0.5], ["Sn", "2c", 0.25, 0.25, 0.876]], "relaxed_in": "r²SCAN", "starting_structure": "a measured one from the Crystallography Open Database"}, "ground_state": {"method": "r²SCAN", "program": "dft", "energy_above_hull_meV_per_atom": 0, "magnetic_order": "none"}, "notes_on_the_results": {"notes": ["At Au1, a coarser mesh of k-points changes the gradient by 9%.", "At Au2, a coarser mesh of k-points changes the gradient by 22%.", "By Löwdin's projections, Au1's d orbitals hold 9.66 electrons, and dxy + dx²−y² − (dxz + dyz)/2 − dz² is 0.00, with z along the axis of Vzz; Au2's d orbitals hold 9.62 electrons, and dxy + dx²−y² − (dxz + dyz)/2 − dz² is −0.01, with z along the axis of Vzz. These counts move charge from anions to cations, so they compare only between sites with like neighbours, and to about 0.03 electron. A positive imbalance makes Vzz more positive, but uneven p orbitals, which aren't counted, often outweigh it.", "At Ba, Sn1 and Sn2, a coarser mesh of k-points may change the gradient by up to a quarter, or by 0.04 × 10²¹ V/m² where it is small.", "The remaining notes are on the crystal's structure and ground state.", "Learned potentials relaxed some other structures of this formula and put them higher, and DFT didn't calculate them, so one may still be lower."]}, "run_times": {"this_property": ["r²SCAN single point with electric field gradients, 2 runs (10 atoms, 800 eV cutoff): 27 s (726 k-points) and 48 s (1,440 k-points) on 16 vCPUs (AMD EPYC).", "r²SCAN single point (10 atoms, 300 k-points): 24 s on 4 vCPUs (AMD EPYC).", "Together these used 22 vCPU-minutes."]}}